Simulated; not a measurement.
{"formula": "RbHg2PaBr6", "space_group": "P2_1/c", "property": "relaxed structure and formation energy", "method": {"name": "r²SCAN+rVV10", "program": "dft", "known_error": "On compounds of Pa to Cm in our tests, with or without rVV10, it missed over 50 measured formation enthalpies by 0.07 to 0.08 eV per atom and 147 volumes by 2.2% on average. Its competing phases and elements may have used any of our builds. Put on one zero, their energies agreed within 0.13 meV per atom in nine of ten, but about one magnetic run in fifty ended in another state."}, "notes": ["The values with spin–orbit coupling rest on a further run, with no atom moved. All the others leave it out. With Pa to Cm we haven't tested the coupling's effect on the formation energy against measurement, and it can differ much between functionals and between programs.", "The hull is built from a list of measured and predicted phases of these elements, in the same method. Most of those were relaxed by a learned potential and then loosely by DFT, which in a few left the potential's cell as it was.", "In our tests the cohesive energies of Th to Cm missed by up to 1 eV per atom.", "A label such as Br1 counts that element's sites, in the structure's order.", "Our list of phases has no other structure of this formula, so none was compared.", "Few compounds of Pa have been made, so a missing competing phase is likelier than usual.", "Protactinium has no stable isotope, so this crystal is radioactive.", "Where empty 5f levels set the gap, that in r²SCAN+rVV10 can be far narrower than a hybrid functional's, and we haven't tested it against measurement.", "With spin–orbit coupling a gap in r²SCAN+rVV10 is usually too narrow, so it needn't be nearer the real one than the gap without."], "caution": "Some of these results are doubtful; see the notes after them.", "structure": {"cell": {"a": 7.673, "b": 8.75, "c": 12.237, "beta": 113.25}, "sites": [["Rb", "2a", 0, 0, 0], ["Hg", "4e", 0.1459, 0.0953, 0.7568], ["Pa", "2d", 0.5, 0, 0.5], ["Br", "4e", 0.1718, 0.1334, 0.4823], ["Br", "4e", 0.3343, 0.7209, 0.4571], ["Br", "4e", 0.4107, 0.0403, 0.2638]], "relaxed_in": "r²SCAN+rVV10", "before_relaxation": {"source": "a calculated one from the Alexandria database", "space_group": "P2_1/c", "cell": {"a": 8.086, "b": 9.187, "c": 13.254, "beta": 114.57}, "sites": [["Rb", "2a", 0, 0, 0], ["Hg", "4e", 0.1741, 0.0653, 0.766], ["Pa", "2d", 0.5, 0, 0.5], ["Br", "4e", 0.1988, 0.1417, 0.492], ["Br", "4e", 0.3321, 0.7395, 0.4865], ["Br", "4e", 0.3702, 0.0107, 0.2749]]}}, "values": {"formation_energy_eV_per_atom": -1.29, "energy_above_hull_meV_per_atom": 91, "cohesive_energy_eV_per_atom": 3.1, "band_gap_eV": 1.16, "gap_is_direct": true, "least_direct_gap_eV": 1.16, "density_g_per_cm3": 5.27, "volume_Å3_per_atom": 37.74, "magnetic_order": "none", "formation_energy_with_spin_orbit_eV_per_atom": -1.28, "band_gap_with_spin_orbit_eV": 1.02, "least_direct_gap_with_spin_orbit_eV": 1.02, "dimensions_of_bonding": 3, "is_polar": false, "nearest_neighbours_Å": {"Pa–Br": 2.71, "Rb–Br": 3.41, "Hg–Br": 3.46}, "neighbours": {"Rb": "6 Br (2 at 3.41, 2 at 3.51 and 2 at 3.53 Å) and 2 Hg at 3.67 Å", "Hg": "7 Br at 3.46 to 3.92 Å and 1 Rb at 3.67 Å [2 more Br at 4.28 to 4.34 Å]", "Pa": "6 Br (4 at 2.71 and 2 at 2.72 Å) [PaBr₆ octahedron]", "Br1": "1 Pa at 2.71 Å, 3 Hg (1 at 3.46 and 2 at 3.59 Å) and 1 Rb at 3.51 Å", "Br2": "1 Pa at 2.71 Å, 1 Rb at 3.41 Å and 2 Hg at 3.60 and 3.92 Å", "Br3": "1 Pa at 2.72 Å, 1 Rb at 3.53 Å and 2 Hg at 3.70 and 3.76 Å"}, "lowest_mixture_of_other_formulas": [{"formula": "RbPaBr6", "space_group": "C2/m", "share_of_atoms": 0.8, "formation_energy_eV_per_atom": -1.726, "structure_is_from": "Alexandria"}, {"formula": "Hg", "share_of_atoms": 0.2}], "energy_above_that_mixture_meV_per_atom": 91}, "notes_on_the_results": {"notes": ["DFT reaches this structure both by itself and after a learned potential has taken the relaxation's first steps. No distortion of lower symmetry was looked for, except any that an order of spins or orbitals brings, so the crystal may be unstable against one.", "The crystal's relaxation moved far from the starting structure.", "Through its 7 Br, Hg shares edges with 3 Hg and 3 Pa, and corners with 4 Hg and 1 Pa. Through its 6 Br, Pa shares edges with 6 Hg, and corners with 2 Hg. That count leaves out Rb.", "The formation energy is relative to bcc Rb, solid Hg, tetragonal Pa and solid Br₂.", "No moments survive from a start with parallel spins.", "The band gap is direct, at Γ."]}, "run_times": {"relaxation_and_ground_state": ["The learned potential PET-MAD, first guess at the structure, which DFT may not use (20 atoms): 23 s on 4 vCPUs (AMD EPYC).", "r²SCAN+rVV10 single point, 2 runs (20 atoms, 12 k-points, spin-polarised): 15 to 17 s each on 16 vCPUs (Intel Xeon).", "r²SCAN+rVV10 single point (20 atoms, 12 k-points): 22 s on 4 vCPUs (Intel Xeon).", "r²SCAN+rVV10 relaxation, 4 runs (20 atoms): from 10 s (12 k-points, 2 steps) to 34 s (60 k-points, 2 steps) on 16 vCPUs (Intel Xeon), summing to 90 s.", "r²SCAN+rVV10 single point with band energies, 2 runs (20 atoms, 12 k-points): 10 s (bands at 11 k-points) and 21 s (bands at 59 k-points) on 16 vCPUs (Intel Xeon).", "r²SCAN+rVV10+SOC single point with band energies, 2 runs (20 atoms, 12 k-points): 32 s (bands at 12 k-points) and 40 s (with a search for the band edges over many further k-points) on 16 vCPUs (Intel Xeon).", "Together these used 63 vCPU-minutes."]}}